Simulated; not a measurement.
{"conductor": "Mo (bcc)", "boundary": "Σ9 (221)[1-10] symmetric tilt boundary", "disorientation_deg": 38.9, "guest": "Cu", "series": ["The resistance that guests add to the Σ9 (221)[1-10] symmetric tilt boundary of Mo (bcc)", "The resistance that Cu adds to conductors' grain boundaries"], "method": "Landauer transmission at zero bias between two semi-infinite perfect crystals, from plane-wave PAW DFT in our DFT code, in r²SCAN, PBEsol and LAK (the meta-GGA of Lebeda, Aschebrock and Kümmel), all on one structure. The junction's potential comes from a slab of 95 atoms, with about 15 Å or more of each crystal, k-points that span 38 Å or more, a Gaussian smearing of 0.1 eV and no search for lower electronic states. Each crystal's potential comes from a bulk run of its own. The plane waves fade out smoothly around 450 eV in r²SCAN, 360 eV in PBEsol and 570 eV in LAK. The conductance per area, G, is averaged over the electrons' energies at 300 K, with the atoms at rest, and is summed over 899 inequivalent k-points in r²SCAN, which the program refined. With G₁ and G₂ the perfect crystals' ballistic conductances, the specific resistance is 1/G − (1/G₁ + 1/G₂)/2, a formula that takes the arriving electrons' directions to be randomised. 1 fΩ m² is 10⁻¹⁵ Ω m². Those sizes and methods are of the cell with 3.36 guests per nm². The clean boundary has the same cutoffs, in its own repeat.", "structure_found_by": "The clean boundary is flat, ordered and at 0 K. 2,427 trials on interatomic potentials, ranked by the learned potential PET-MAD, proposed its forms. r²SCAN relaxed the best in a periodic bicrystal, whose boundaries are about 13 Å apart, and this is the lowest that ended soundly, or the simplest that ties with it. It was then set between two perfect crystals at r²SCAN's lattice, which were held at the offset of that bicrystal's grains, and r²SCAN relaxed the 20 Å between them again, in a slab with about 7 Å or more of each. At 1.12 guests per nm², a learned potential proposed the guest's sites, r²SCAN relaxed 7 of them, and the lowest sound one was taken. Each denser cell starts from that site in a smaller repeat, with no new search, so it needn't be the lowest form at its coverage, and whether it would form wasn't calculated. Every cell was relaxed as a bicrystal with guests at one of its two boundaries, whose grains could part and slide, and then between perfect crystals as the clean one was. The guests are an ordered array, and not a random one. The dilute guest had no moment over 0.1 μB, so no cell has spin.", "tests": "On 15 ordered grain boundaries in 11 conductors, 25 Å of each crystal in the slab changed the resistance by at most 0.5%. Relaxing a region about 10 Å thicker around each of those boundaries changed its resistance by at most 2%. As a second code, SIESTA with TBtrans repeated 200 of our smaller ordered boundaries in PBEsol, on the same structures and by the same formula. Of those, 95 had a guest, and 183 were drawn at random. It gave no result on 2 more. Our DFT code's whole resistance differed from SIESTA's by a median 1.3%, and by at most 20%. In seven null tests, in which the guest was the host's own atom in a shaken supercell, the resistance came within 1.5% of the clean boundary's, and our margin for a real change is twice that. Without the refined run, what the guests add in the main method moved by a median 0.2% of the clean boundary's resistance, and by at most 3%, in 51 cells of 19 cases. A null test at copper's coherent twin was then 3.6% off, so without that run the margin is 7% at a boundary that reflects under a tenth.", "lab_check": "We found no usable measurement of what a known amount of an impurity adds to a boundary's resistance. On elemental metals' clean boundaries this method missed its lab check, as in earlier studies, since real polycrystals resisted up to several times as much.", "the_dilute_site": {"about": "In r²SCAN, PBEsol and RPBE, on r²SCAN's structures, scaled to each method's lattice, at a fixed length and at 0 K. A negative energy favours the boundary over the guest's lowest site in the bulk. In 20 tests, twice the area moved such an energy by about 0.04 eV on average (3 to 6% of the mean size), and by 0.2 eV at most. The lab check above isn't of these energies.", "sort": "in place of Mo", "distance_from_the_boundary's_plane_A": 0.52, "segregation_energy_eV": {"r²SCAN": -1.52, "PBEsol": -1.37, "RPBE": -1.27}}, "by_coverage": [{"guests_per_nm2": 1.12, "guests'_spacing_along_their_rows_and_between_those_A": [9.5, 9.4], "doubts": ["Some of these results are doubtful; see the notes after them."], "results": {"r²SCAN": {"specific_resistance_fOhm_m2": 0.853, "conductance_per_fOhm_m2": 0.5919, "perfect_crystal's_ballistic_conductance_per_fOhm_m2": 1.2, "percent_of_channels_reflected": 50.5, "program's_estimate_of_the_k_sum's_error_in_the_conductance_percent": 0.8}, "PBEsol": {"specific_resistance_fOhm_m2": 0.816, "conductance_per_fOhm_m2": 0.6158, "perfect_crystal's_ballistic_conductance_per_fOhm_m2": 1.24, "percent_of_channels_reflected": 50.2, "program's_estimate_of_the_k_sum's_error_in_the_conductance_percent": 0.8}, "LAK": {"specific_resistance_fOhm_m2": 0.902, "conductance_per_fOhm_m2": 0.5646, "perfect_crystal's_ballistic_conductance_per_fOhm_m2": 1.15, "percent_of_channels_reflected": 51.0, "program's_estimate_of_the_k_sum's_error_in_the_conductance_percent": 0.8}}, "clean_boundary's_specific_resistance_fOhm_m2": {"r²SCAN": 0.894, "PBEsol": 0.846, "LAK": 0.944}, "added_resistance_fOhm_m2": {"r²SCAN": -0.04, "PBEsol": -0.03, "LAK": -0.042}, "added_as_percent_of_the_clean": {"r²SCAN": -4, "PBEsol": -4, "LAK": -4}, "agreement": "All 3 methods with a value have it lower the resistance, by 4%.", "in_r²SCAN": {"guest's_neighbours_within_1.25_times_its_shortest_bonds_A": {"Mo": [2.41, 2.43, 2.54, 2.7, 2.74, 2.74, 2.81, 2.81, 2.84, 2.84, 3.01]}, "widening_over_the_clean_boundary_A": -0.05, "grains'_slide_from_the_start_A": 0.02, "largest_change_in_a_distance_under_3.5_A_from_the_start_A": 0.02, "guest's_Bader_charge_e": -0.63}, "notes_on_the_results": {"doubts": ["In r²SCAN and PBEsol and LAK this cell or the clean one lacks the second, refined self-consistent run, so their difference is less sure."]}}, {"guests_per_nm2": 3.36, "guests'_spacing_along_their_rows_and_between_those_A": [4.5, 6.7], "doubts": ["Some of these results are doubtful; see the notes after them."], "results": {"r²SCAN": {"specific_resistance_fOhm_m2": 0.997, "conductance_per_fOhm_m2": 0.5459, "perfect_crystal's_ballistic_conductance_per_fOhm_m2": 1.2, "percent_of_channels_reflected": 54.4, "program's_estimate_of_the_k_sum's_error_in_the_conductance_percent": 0.9}, "PBEsol": {"specific_resistance_fOhm_m2": 0.939, "conductance_per_fOhm_m2": 0.5723, "perfect_crystal's_ballistic_conductance_per_fOhm_m2": 1.24, "percent_of_channels_reflected": 53.7, "program's_estimate_of_the_k_sum's_error_in_the_conductance_percent": 0.8}, "LAK": {"specific_resistance_fOhm_m2": 1.07, "conductance_per_fOhm_m2": 0.5146, "perfect_crystal's_ballistic_conductance_per_fOhm_m2": 1.15, "percent_of_channels_reflected": 55.3, "program's_estimate_of_the_k_sum's_error_in_the_conductance_percent": 0.8}}, "clean_boundary's_specific_resistance_fOhm_m2": {"r²SCAN": 0.894, "PBEsol": 0.846, "LAK": 0.944}, "added_resistance_fOhm_m2": {"r²SCAN": 0.103, "PBEsol": 0.093, "LAK": 0.129}, "added_as_percent_of_the_clean": {"r²SCAN": 12, "PBEsol": 11, "LAK": 14}, "agreement": "All 3 methods with a value have it raise the resistance, by 11% to 14%.", "in_r²SCAN": {"guest's_neighbours_within_1.25_times_its_shortest_bonds_A": {"Mo": [2.4, 2.41, 2.55, 2.64, 2.74, 2.74, 2.81, 2.81, 2.82, 2.82]}, "widening_over_the_clean_boundary_A": -0.16, "grains'_slide_from_the_start_A": 0.1, "largest_change_in_a_distance_under_3.5_A_from_the_start_A": 0.13, "guest's_Bader_charge_e": -0.63}, "notes_on_the_results": {"doubts": ["In r²SCAN and PBEsol and LAK this cell or the clean one lacks the second, refined self-consistent run, so their difference is less sure."]}}], "the_boundary": {"about": "In r²SCAN, for the clean boundary in the periodic bicrystal. A bond joins atoms within 3.8 Å. An atom is disturbed if its neighbours lie, as a root mean square, over a tenth of the shortest bond from their places in either grain.", "lattice_constants_A": [3.151, 3.151, 3.151], "energy_J_m2": 2.258, "excess_volume_A3_per_A2": 0.25, "repeat's_area_A2": 29.8, "the_boundary's_plane_is": "no mirror or glide plane", "disturbed_atoms_per_nm2": 33.6, "net_bonds_missing_per_nm2": 13.4, "shortest_distances_A": {"bicrystal": {"Mo–Mo": 2.41}, "bulk": {"Mo–Mo": 2.73}}}, "structure_at_3.36_guests_per_nm2": {"guest's_place_among_the_atoms_between_counted_from_0": 18, "repeat_in_the_plane_A": [[4.4559, 0.0, 0.0], [2.2279, 6.6838, 0.0]], "lower_crystal": {"fills_the_heights_below_A": 3.029, "vectors_A": [[-4.4559, 0.0, 0.0], [-2.2279, -6.6838, 0.0], [-2.2279, -1.4853, 0.5251]], "atoms_A": [["Mo", 2.227, 1.372, 6.442]]}, "atoms_between_A": [["Mo", 4.455, 3.598, 3.293], ["Mo", 2.227, 2.118, 3.818], ["Mo", 4.454, 0.635, 4.34], ["Mo", 4.454, 5.836, 4.863], ["Mo", 2.226, 4.352, 5.39], ["Mo", 4.454, 2.864, 5.92], ["Mo", 2.226, 1.378, 6.434], ["Mo", 2.226, 6.573, 6.965], ["Mo", 4.454, 5.098, 7.492], ["Mo", 2.226, 3.601, 8.021], ["Mo", 4.454, 2.132, 8.527], ["Mo", 2.226, 0.62, 9.068], ["Mo", 2.226, 5.845, 9.585], ["Mo", 4.454, 4.354, 10.156], ["Mo", 2.226, 2.852, 10.647], ["Mo", 4.454, 1.432, 11.015], ["Mo", 4.454, 6.544, 11.796], ["Mo", 2.226, 5.056, 12.039], ["Cu", 4.453, 0.689, 13.298], ["Mo", 2.225, 2.277, 13.315], ["Mo", 4.453, 3.688, 13.621], ["Mo", 2.225, 5.149, 14.542], ["Mo", 2.225, 0.012, 14.894], ["Mo", 4.453, 1.544, 15.556], ["Mo", 2.225, 2.978, 15.965], ["Mo", 4.453, 4.474, 16.496], ["Mo", 2.225, 5.958, 17.052], ["Mo", 2.225, 0.747, 17.556], ["Mo", 4.453, 2.259, 18.097], ["Mo", 2.225, 3.733, 18.612], ["Mo", 4.453, 5.226, 19.141], ["Mo", 4.453, 0.027, 19.66], ["Mo", 2.225, 1.517, 20.19], ["Mo", 4.452, 2.997, 20.716], ["Mo", 2.225, 4.485, 21.24], ["Mo", 4.452, 5.968, 21.759], ["Mo", 4.452, 0.764, 22.286]], "upper_crystal": {"fills_the_heights_above_A": 22.549, "vectors_A": [[4.4559, 0.0, 0.0], [2.2279, 6.6838, 0.0], [2.2279, 1.4853, 0.5251]], "atoms_A": [["Mo", 4.452, 5.223, 19.136]]}}, "run_times": ["r²SCAN relaxation between two leads, in our DFT code (63 atoms): 13 s on one H200.", "r²SCAN relaxation of a bicrystal and its third vector, in our DFT code (144 atoms): 17 s on one H100.", "r²SCAN relaxation of a bicrystal and its third vector, in our DFT code (144 atoms): 137 s on 32 vCPUs (AMD EPYC 9755).", "r²SCAN relaxation between two leads, in our DFT code (189 atoms): 710 s on 32 vCPUs (AMD EPYC 9755).", "r²SCAN transmission in our DFT code, 3 runs (95 to 285 atoms): 70 to 818 s each on one H100.", "PBEsol transmission in our DFT code, 3 runs (95 to 285 atoms): 66 to 608 s each on one H100.", "LAK transmission in our DFT code, 3 runs (95 to 285 atoms): 82 to 767 s each on one H100.", "r²SCAN relaxation of a bicrystal and its third vector, in our DFT code, 2 runs (48 atoms): 133 to 200 s each on 16 vCPUs (Intel Xeon).", "r²SCAN relaxation between two leads, in our DFT code (63 atoms): 15 s on one H100."]}